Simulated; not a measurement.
{"formula": "BaVO3Cl", "space_group": "Pnma", "property": "surface energy and band edges", "of": {"face": "(1 0 0)", "termination": "Ba, with O at 0.55 Å beneath it as cut"}, "method": {"name": "r²SCAN on a slab, with HSE06 for the band edges that are marked so", "program": "dft", "known_error": "In our tests on ten faces, ionisation energies were on average 0.4 eV off in HSE06 and 0.8 in r²SCAN, and up to 1.1 and 1.7 too low (MgO), and seven faces' affinities 0.3 and 0.4 eV off on average, and up to 0.9 and 1.2; the surface energy is untested."}, "notes": ["The cut breaks 20.5 Ba–O (2.93 to 3.25 Å) and 5.1 Ba–Cl (3.21 Å) bonds per nm², for the two new faces together.", "The slab is bare and stoichiometric. A learned potential (PET-OMat) chose its cut and starting positions, from which r²SCAN relaxed it, with its middle held. A reconstruction may have been missed.", "The remaining notes are on the crystal's structure and ground state.", "In our tests on thirteen oxides of pentavalent V, the gap in r²SCAN was from 13% narrower than the measured one to 30% wider, and more often wider."], "structure": {"cell": {"a": 10.516, "b": 5.271, "c": 7.387}, "sites": [["Ba", "4c", 0.1958, 0.25, 0.0972], ["V", "4c", 0.0428, 0.25, 0.5485], ["O", "4c", 0.143, 0.25, 0.7142], ["O", "8d", 0.0932, 0.5073, 0.4058], ["Cl", "4c", 0.3956, 0.25, 0.4251]], "relaxed_in": "r²SCAN", "starting_structure": "a calculated one from the Materials Project", "slab": {"atoms": 48, "thickness_A": 21.0, "surface_cell": {"a": 5.27, "b": 7.39, "gamma": 90.0}}}, "values": {"surface_energy_J_per_m2": 0.5, "ionisation_energy_eV": 5.5, "electron_affinity_eV": 2.99, "ionisation_energy_hse06_eV": 6.12, "electron_affinity_hse06_eV": 2.48, "gap_at_face_eV": 2.52, "tensile_surface_stress_averaged_over_directions_N_per_m": -0.3, "outer_atoms_move_out_from_slab_middle_A": {"Ba": -0.34}}, "ground_state": {"method": "r²SCAN", "program": "dft", "energy_above_hull_meV_per_atom": 0, "magnetic_order": "none"}, "run_times": {"this_property": ["The learned potential PET-OMat, first guess at the structure, which DFT may not use (24 atoms): 8 s on 4 vCPUs (AMD EPYC).", "The learned potential PET-OMat, screening and relaxations of candidate slabs, 3 runs (at most 128 atoms): from 49 s (1 face) to 9.9 min (12 faces) on 16 vCPUs, summing to 14 min.", "r²SCAN relaxation in a fixed cell, 6 runs (cell with vacuum): from 16 s (24 atoms, 12 k-points, 5 steps) to 63 s (72 atoms, 8 k-points, 7 steps) on 16 vCPUs (AMD EPYC), summing to 3.5 min.", "r²SCAN single point, 8 runs: from 14 s (24 atoms, 36 k-points) to 56 s (48 atoms, 8 k-points, cell with vacuum) on 4 vCPUs (AMD EPYC), summing to 3.8 min.", "r²SCAN single point, 4 runs (cell with vacuum): from 18 s (48 atoms, 12 k-points) to 39 s (72 atoms, 8 k-points) on 16 vCPUs (AMD EPYC), summing to 1.7 min.", "r²SCAN single point with band energies, 3 runs (cell with vacuum): from 43 s (48 atoms, 12 k-points, bands at 22 k-points) to 65 s (72 atoms, 8 k-points, bands at 18 k-points) on 16 vCPUs (AMD EPYC), summing to 2.9 min.", "r²SCAN single point with band energies, 2 runs (24 atoms, bands at 1 k-point): 15 s (16 k-points) and 18 s (45 k-points) on 4 vCPUs (AMD EPYC).", "HSE06 single point with band energies (24 atoms, 45 k-points, bands at 3 k-points): 40 s on 16 vCPUs (AMD EPYC).", "HSE06 single point, 3 runs (cell with vacuum): from 46 s (24 atoms, 6 k-points) to 96 s (48 atoms, 6 k-points) on 16 vCPUs (AMD EPYC), summing to 3.3 min.", "Together these used 7.4 vCPU-hours.", "These runs were for 3 cuts of its faces together."]}}